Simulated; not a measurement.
{"formula": "BaIn2HfF8", "space_group": "P2/m", "property": "refractive index and optical absorption", "method": {"name": "r²SCAN by independent particles, moved to HSE06's gap, without excitons, local fields, phonons or spin–orbit coupling", "program": "dft", "known_error": "In our tests on 54 crystals with direct gaps over 1.2 eV, it missed the refractive index measured below the gap by 3% on average, while Abbe numbers were about a quarter too high, and absorption near the edge was often only half the measured."}, "notes": ["The onsets share the error of HSE06's gap. In our tests on 31 oxides and halides of Zn, Cd, Ga, In, Ge, Sn or Sb, HSE06's gap was nearly always narrower than the measured one, by 0.55 eV on average.", "Coordinates of k are in the reciprocal axes of the conventional cell.", "The remaining notes are on the crystal's structure and ground state.", "The gap of a halide in r²SCAN is typically 25 to 35% too narrow, by our tests."], "structure": {"cell": {"a": 4.45, "b": 7.873, "c": 6.467, "beta": 93.54}, "sites": [["Ba", "1a", 0, 0, 0], ["In", "2l", 0.5, 0.2502, 0.5], ["Hf", "1b", 0, 0.5, 0], ["F", "2m", 0.4951, 0, 0.2463], ["F", "2n", 0.3817, 0.5, 0.1772], ["F", "4o", 0.1079, 0.3032, 0.8159]], "relaxed_in": "r²SCAN", "starting_structure": "a calculated one from the Alexandria database"}, "values": {"refractive_index_at_long_wavelengths": 1.74, "electronic_permittivity": 3.02, "refractive_index_at_589_nm": 1.8, "refractive_index_at_589_nm_by_polarisation": {"at 13° from c": 1.71, "along b": 1.82, "at 16° from a": 1.85}, "birefringence_at_long_wavelengths": 0.092, "birefringence_at_589_nm": 0.137, "abbe_number": 16, "onset_of_direct_absorption_at_1_per_μm_eV": 3.81, "onset_above_band_gap_eV": 0.77, "onset_of_direct_absorption_at_10_per_μm_eV": 3.99, "direct_absorption_at_589_nm_per_μm": 0, "efficiency_of_an_ideal_solar_cell_0.5_μm_thick_by_direct_absorption_percent": 0.5}, "ground_state": {"method": "r²SCAN", "program": "dft", "energy_above_hull_meV_per_atom": 140, "magnetic_order": "none"}, "notes_on_the_results": {"notes": ["Every transition is moved up by 0.63 eV, which makes the least direct gap 3.12 eV, as in HSE06. The band gap in HSE06 is 3.04 eV, and without phonons nothing is absorbed between the two.", "The transition across r²SCAN's least direct gap, at the zone-boundary point k = (0.5, 0, 0), is forbidden or nearly so: its Kane energy 2|p|²/m is under 0.01 eV. The first transition at that point whose mean Kane energy is 1 eV or more lies 0.71 eV higher.", "Direct absorption that is under 1 per μm, but can still matter in a thick piece, begins at the least direct gap of 3.12 eV.", "Some polarisation reaches 1 per μm at 3.78 eV, and at 5.26 eV all of them do, a spread of 1.47 eV. The first polarisation lies nearly perpendicular to the bc plane and the last at 16° from c, 77° apart.", "Up to 10 eV, the mean ε₂, smoothed by 0.1 eV, has peaks of 3.1 at 4.3 eV, 2.4 at 5.0 eV, 2.0 at 7.0 eV and 1.8 at 7.6 eV.", "Sunlight (AM1.5G) offers 1.6 mA/cm² above the band gap of 3.04 eV, of which a film 500 nm thick on a mirror, with no reflection at its front, absorbs 0.2 by direct transitions. With only the radiative loss of a perfect absorber with that gap, a film's efficiency would be 0.5%."]}, "run_times": {"this_property": ["HSE06 single point with band energies (12 atoms, 40 k-points, bands at 4 k-points): 17 s on 16 vCPUs (AMD EPYC).", "r²SCAN single point with independent-particle optics (12 atoms, 84 k-points, 114 bands, k·p interpolation between the k-points): 95 s on 4 vCPUs (AMD EPYC).", "r²SCAN single point with independent-particle optics (12 atoms, 84 k-points, 1 k-point for the optics, 30 empty bands): 23 s on 4 vCPUs (AMD EPYC).", "Together these used 12 vCPU-minutes."]}}